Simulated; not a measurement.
{"series": "exchange with a surface group, as the crystal changes (reaction: Ga(CH₃)₃(g) + NH₂* → NH(Ga(CH₃)₂)* + CH₄(g); face: (0001); cover of the other sites: H; other atom's group: H)", "what_changes": "the crystal", "about": "These values are gathered from the members' own records, and the series may have further members that aren't given here. A pair of members is compared in the methods that have both. The methods disagree on it if two put it in opposite orders, each by more than any stated margin, and it's otherwise too close to tell if one is within that margin. Signs are counted likewise. A percentage is null where the mean size is within the margin. Agreement between methods doesn't show that they're right.", "quantities": [{"quantity": "the saddle's energy from the gas, in eV", "methods_and_checks": ["Plane-wave PAW DFT on slabs in the DFT code, with no zero-point terms. A learned potential proposed the structures, r²SCAN+rVV10 converged them, and any other method is a single point on those. This sort of step hasn't been checked against measurements. Where 17 of our saddles' energies from the gas were set against experiments, mostly for small molecules on silicon and metals, r²SCAN+rVV10 was off by 0.38 eV on average (70% of their mean size), and too low in 16. On the same structures the error was 0.30 eV (55%) in rev-vdW-DF2, 0.28 eV (51%) in RPBE. RPBE has no dispersion term, so can put a state that dispersion binds, as it does a large adsorbed molecule, far too high. The methods' agreement is therefore also counted without it."], "members": [{"member": "AlN, at a surface Al atom, with one top atom in four uncovered", "note": "Its own record lists a doubt.", "r²SCAN+rVV10": 0.87, "HSE06-D3(BJ)": 0.83, "rev-vdW-DF2": 0.9, "RPBE": 1.68, "ωB97M-V": 1.05}, {"member": "GaN, at a surface Ga atom, with one top atom in four uncovered", "note": "Its own record lists a doubt.", "r²SCAN+rVV10": 0.21, "HSE06-D3(BJ)": 0.19, "rev-vdW-DF2": 0.46, "RPBE": 1.43, "ωB97M-V": 0.4}, {"member": "InN, at a surface In atom, with one top atom in four uncovered", "note": "Its own record lists a doubt.", "r²SCAN+rVV10": 0.43, "HSE06-D3(BJ)": 0.38, "rev-vdW-DF2": 0.61, "RPBE": 1.44}], "agreement": {"margin": 0.03, "all methods but RPBE": {"on_each_member's_sign": {"agree": 3, "disagree": 0}, "on_each_pair's_order": {"agree": 3, "disagree": 0}}, "all methods": {"on_each_member's_sign": {"agree": 3, "disagree": 0}, "on_each_pair's_order": {"agree": 2, "disagree": 0, "too_close_to_tell": 1}}, "HSE06-D3(BJ) against r²SCAN+rVV10": {"on_each_member's_sign": {"agree": 3, "disagree": 0}, "on_each_pair's_order": {"agree": 3, "disagree": 0}, "mean_difference": -0.0367, "mean_absolute_difference_as_percent_of_the_mean_size": 7.3, "mean_absolute_difference_in_changes_between_members_as_percent_of_their_mean_size": 4.5}, "rev-vdW-DF2 against r²SCAN+rVV10": {"on_each_member's_sign": {"agree": 3, "disagree": 0}, "on_each_pair's_order": {"agree": 3, "disagree": 0}, "mean_difference": 0.153, "mean_absolute_difference_as_percent_of_the_mean_size": 30.5, "mean_absolute_difference_in_changes_between_members_as_percent_of_their_mean_size": 33.3}, "ωB97M-V against r²SCAN+rVV10": {"on_each_member's_sign": {"agree": 2, "disagree": 0}, "on_each_pair's_order": {"agree": 1, "disagree": 0}, "mean_difference": 0.185, "mean_absolute_difference_as_percent_of_the_mean_size": 34.3, "mean_absolute_difference_in_changes_between_members_as_percent_of_their_mean_size": 1.5}, "RPBE against r²SCAN+rVV10": {"on_each_member's_sign": {"agree": 3, "disagree": 0}, "on_each_pair's_order": {"agree": 2, "disagree": 0, "too_close_to_tell": 1}, "mean_difference": 1.01, "mean_absolute_difference_as_percent_of_the_mean_size": 201.3, "mean_absolute_difference_in_changes_between_members_as_percent_of_their_mean_size": 62.1}}}, {"quantity": "the reaction energy, in eV", "methods_and_checks": ["Plane-wave PAW DFT on slabs in the DFT code, with no zero-point terms. A learned potential proposed the structures, r²SCAN+rVV10 converged them, and any other method is a single point on those. This sort of step hasn't been checked against measurements. Where 17 of our saddles' energies from the gas were set against experiments, mostly for small molecules on silicon and metals, r²SCAN+rVV10 was off by 0.38 eV on average (70% of their mean size), and too low in 16. On the same structures the error was 0.30 eV (55%) in rev-vdW-DF2, 0.28 eV (51%) in RPBE. RPBE has no dispersion term, so can put a state that dispersion binds, as it does a large adsorbed molecule, far too high. The methods' agreement is therefore also counted without it."], "members": [{"member": "AlN, at a surface Al atom, with one top atom in four uncovered", "note": "Its own record lists a doubt.", "r²SCAN+rVV10": -1.33, "HSE06-D3(BJ)": -1.41, "rev-vdW-DF2": -1.22, "RPBE": -0.73, "ωB97M-V": -1.28}, {"member": "GaN, at a surface Ga atom, with one top atom in four uncovered", "note": "Its own record lists a doubt.", "r²SCAN+rVV10": -1.0, "HSE06-D3(BJ)": -1.05, "rev-vdW-DF2": -0.77, "RPBE": -0.14, "ωB97M-V": -0.97}, {"member": "InN, at a surface In atom, with one top atom in four uncovered", "note": "Its own record lists a doubt.", "r²SCAN+rVV10": -1.15, "HSE06-D3(BJ)": -1.2, "rev-vdW-DF2": -1.03, "RPBE": -0.57}], "agreement": {"margin": 0.03, "all methods but RPBE": {"on_each_member's_sign": {"agree": 3, "disagree": 0}, "on_each_pair's_order": {"agree": 3, "disagree": 0}}, "all methods": {"on_each_member's_sign": {"agree": 3, "disagree": 0}, "on_each_pair's_order": {"agree": 3, "disagree": 0}}, "HSE06-D3(BJ) against r²SCAN+rVV10": {"on_each_member's_sign": {"agree": 3, "disagree": 0}, "on_each_pair's_order": {"agree": 3, "disagree": 0}, "mean_difference": -0.06, "mean_absolute_difference_as_percent_of_the_mean_size": 5.2, "mean_absolute_difference_in_changes_between_members_as_percent_of_their_mean_size": 9.1}, "rev-vdW-DF2 against r²SCAN+rVV10": {"on_each_member's_sign": {"agree": 3, "disagree": 0}, "on_each_pair's_order": {"agree": 3, "disagree": 0}, "mean_difference": 0.153, "mean_absolute_difference_as_percent_of_the_mean_size": 13.2, "mean_absolute_difference_in_changes_between_members_as_percent_of_their_mean_size": 36.4}, "ωB97M-V against r²SCAN+rVV10": {"on_each_member's_sign": {"agree": 2, "disagree": 0}, "on_each_pair's_order": {"agree": 1, "disagree": 0}, "mean_difference": 0.04, "mean_absolute_difference_as_percent_of_the_mean_size": 3.4, "mean_absolute_difference_in_changes_between_members_as_percent_of_their_mean_size": 6.1}, "RPBE against r²SCAN+rVV10": {"on_each_member's_sign": {"agree": 3, "disagree": 0}, "on_each_pair's_order": {"agree": 3, "disagree": 0}, "mean_difference": 0.68, "mean_absolute_difference_as_percent_of_the_mean_size": 58.6, "mean_absolute_difference_in_changes_between_members_as_percent_of_their_mean_size": 84.8}}}]}